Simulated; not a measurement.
{"formula": "Na3AmSb2", "space_group": "P-3m1", "property": "magnetic ground state among collinear orders", "method": {"name": "r²SCAN+rVV10", "program": "dft", "known_error": "On compounds of Ce, Yb and the actinides in our tests, it told rightly whether a magnet has a net moment or is an antiferromagnet in 29 of 41, and gave moments to 30 of 43 that have no magnetic order."}, "notes": ["The moments are spins alone, and a site's is that within a sphere whose radius is about 0.4 of its atom's shortest bond.", "The values with spin–orbit coupling rest on a further run, with no atom moved and the spins started along c. All the others leave it out.", "Nearly all the compounds of Am from which the hull is built are copies of like elements' compounds, so a missing competing phase is likelier than usual.", "A partly filled 5f shell has several states in r²SCAN, and a calculation can end in one that is up to 0.1 eV per atom above the lowest, with another gap and another ranking of the magnetic orders. In our tests, r²SCAN's volumes for metals with moments on americium ran from 4 to 15% too large. In our tests against measurement, r²SCAN bound trivalent americium too weakly, by about 0.8 eV for each Am atom, and tetravalent by 0.4. So it can make americium divalent where it really isn't.", "The moments on americium are the spins alone, without the orbital moment. In trivalent americium, the usual kind, the orbital moment cancels the spin, so americium may really have no moment.", "DFT can miss strong correlation in the 5f bands of americium, so the real states at the Fermi level may be quite different.", "r²SCAN+rVV10 can give a metal moments that are too large, or that the real one lacks, and can choose the wrong order."], "caution": "Some of these results are doubtful; see the notes after them.", "values": {"magnetic_order": "antiferromagnetic", "kind_of_order_is_decided_in_this_method": true, "net_moment_μB_per_formula_unit": 0.0, "site_moments_μB": {"Am": [6.48, -6.48], "Sb": [0.15, -0.15]}, "with_spin_orbit": {"sizes_of_spin_moments_μB": {"Am": 6.24}}, "without_it_on_the_same_k_points": {"sizes_of_spin_moments_μB": {"Am": 6.48}}, "list_of_orders": [{"order": "the ground state's order (spins opposed in none of the Am–Am pairs at 5.03 Å and all at 7.42 Å)", "energy_meV_per_magnetic_atom": -21}, {"order": "parallel spins", "energy_meV_per_magnetic_atom": 0}, {"order": "spins opposed in 2/3 of the Am–Am pairs at 5.03 Å and none at 7.42 Å", "energy_meV_per_magnetic_atom": 31}, {"order": "spins opposed in 2/3 of the Am–Am pairs at 5.03 Å and all at 7.42 Å", "energy_meV_per_magnetic_atom": 35}]}, "structure": {"cell": {"a": 5.033, "c": 7.423}, "sites": [["Na", "1a", 0, 0, 0], ["Na", "2d", "1/3", "2/3", 0.1736], ["Am", "1b", 0, 0, 0.5], ["Sb", "2d", "1/3", "2/3", 0.7203]], "relaxed_in": "r²SCAN+rVV10", "starting_structure": "a guess, made by putting other elements into another crystal's structure, with its cell estimated from like compounds, by learned potentials and a fit to DFT's volumes"}, "ground_state": {"method": "r²SCAN+rVV10", "program": "dft", "energy_above_hull_meV_per_atom": 46}, "notes_on_the_results": {"notes": ["By their coarse meshes of k-points, the list's energies can be several meV off.", "Spins are parallel out to 5.03 Å, and opposed in all of the Am–Am pairs at 7.42 Å and in none at 8.72 Å. The spins form alternating (001) layers, 7.4 Å apart.", "This is the lowest state found from four collinear starts. The list's distances and energies, per Am, are from rougher runs with fewer k-points, on the structure relaxed from parallel spins. With the full k-points, and relaxed only where that promised a gain, this state lies 20 meV per Am below parallel spins. Relaxing this order promised next to no gain, so its structure is the one to which the parallel start relaxed."]}}